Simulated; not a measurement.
{"formula": "K2Hg3IrO6", "space_group": "C2/m", "property": "Mössbauer parameters", "of": {"nucleus": "193Ir"}, "method": {"name": "r²SCAN", "program": "dft", "known_error": "These runs use the DFT code's usual PAW data, as the ground state did."}, "notes": ["The hyperfine field rests on the calculated magnetic order, leaves out its orbital and dipolar parts, which can be as large, and isn't given as a value. It has hardly been tested at this nucleus, and may be several times off.", "Spin–orbit coupling is left out, which can move the gradients at and beside Hg and Ir. In our tests it moved some heavy elements' by next to nothing, and Bi's in Bi₂Se₃ by over half.", "The gradients are those of the magnetic state, whose order, uneven filling of the orbitals or slight distortion can give a site a gradient or an asymmetry that the structure's symmetry forbids.", "The gradient at Ir depends on how its open d shell is filled, which spin–orbit coupling, left out here, can change. In our tests on four salts of Fe with nearly degenerate d orbitals, the splittings were mostly 1.6 to 3 times too large.", "The remaining notes are on the crystal's structure and ground state.", "Without a U, r²SCAN can turn an insulating oxide or halide with moments into a metal.", "The magnetic orders were compared without spin–orbit coupling, which is strong on Ir, and can change which is lowest.", "r²SCAN can give a metal moments that are too large, or that the real one lacks, and can choose the wrong order."], "values": {"sites": {"Ir": {"isomer_shift_mm_per_s": -0.12, "quadrupole_splitting_mm_per_s": -1.72, "Vzz_1e21_V_per_m2": -10.4, "asymmetry": 0.65, "Vzz_axis": "at 26° to its shortest bond (to O)", "contact_hyperfine_field_T": null}}}, "structure": {"cell": {"a": 6.017, "b": 11.289, "c": 5.867, "beta": 108.61}, "sites": [["K", "4g", 0, 0.176, 0], ["Hg", "2c", 0, 0, 0.5], ["Hg", "4h", 0, 0.3586, 0.5], ["Ir", "2b", 0, 0.5, 0], ["O", "4i", 0.2838, 0, 0.1817], ["O", "8j", 0.1892, 0.3805, 0.2348]], "relaxed_in": "r²SCAN", "starting_structure": "a calculated one from the Alexandria database"}, "ground_state": {"method": "r²SCAN", "program": "dft", "energy_above_hull_meV_per_atom": 71, "magnetic_order": "antiferromagnetic", "kind_of_order_is_decided_in_this_method": false}, "notes_on_the_results": {"notes": ["The parameters are for atoms at rest. Velocities are for the γ ray of 73 keV. The splitting has the sign of eQVzz, for the ground level's tabulated quadrupole moment Q of +751 mb (Stone, IAEA, INDC(NDS)-0833, 2021).", "At Ir the calculation gives a contact hyperfine field of size 32.9 T.", "By Löwdin's projections in the DFT code, Ir's d orbitals hold 6.84 electrons, and dxy + dx²−y² − (dxz + dyz)/2 − dz² is +0.05, with z along the axis of Vzz. These counts move charge from anions to cations, so they compare only between sites with like neighbours, and to about 0.03 electron. A positive imbalance makes Vzz more positive, but uneven p orbitals, which aren't counted, often outweigh it.", "The isomer shift is against Ir metal, from the density at the nucleus by a straight line that is fitted to the measured shifts of 7 sites. So few sites make the known error itself unsure, and five of them are complex ions, which we calculated in salts of our own choice.", "The remaining notes are on the crystal's structure and ground state.", "We don't give the band gap with spin–orbit coupling, which is in doubt."]}, "run_times": {"this_property": ["r²SCAN single point with electric field gradients (24 atoms, 540 k-points, spin-polarised): 4.0 min on 16 vCPUs (Intel Xeon).", "r²SCAN single point with electric field gradients on a coarser k-mesh as a check (24 atoms, 256 k-points, spin-polarised): 79 s on 16 vCPUs (Intel Xeon).", "r²SCAN single point (24 atoms, 288 k-points, spin-polarised): 3.9 min on 16 vCPUs (Intel Xeon).", "Together these used 2.4 vCPU-hours."]}}